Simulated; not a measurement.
{"formula": "Ca2MnO4", "space_group": "I4_1/acd", "property": "relaxed structure and formation energy", "method": {"name": "r²SCAN+U (U = 1.7 eV on Mn)", "program": "dft", "known_error": "On oxides and halides with a U in our tests, it missed measured formation enthalpies by 0.03 eV per atom and volumes by 1% on average. Its competing phases and elements may have used any of our builds. Put on one zero, their energies agreed within 0.13 meV per atom in nine of ten, but about one magnetic run in fifty ended in another state."}, "notes": ["A learned potential took the relaxation's first steps, and DFT finished it. No distortion of lower symmetry was looked for, except any that an order of spins or orbitals brings, so the crystal may be unstable against one.", "The hull is built from a list of measured and predicted phases of these elements, in the same method. Most of those were relaxed by a learned potential and then loosely by DFT, which in a few left the potential's cell as it was.", "The energies of the metals with a U, and of O₂, F₂ and Cl₂, each have a shift that is fitted to measured formation enthalpies.", "A label such as O1 counts that element's sites, in the structure's order.", "The formation energy is relative to fcc Ca, Mn's fitted energy and O₂'s fitted energy.", "In our tests on oxides, the gap in r²SCAN with a U missed measured ones by 0.5 eV on average, and was about as often too wide as too narrow.", "r²SCAN+U can choose the wrong magnetic order, or give one to a crystal that really has none."], "values": {"formation_energy_eV_per_atom": -2.784, "energy_above_hull_meV_per_atom": 0, "band_gap_eV": 1.62, "gap_is_direct": true, "least_direct_gap_eV": 1.62, "density_g_per_cm3": 4.1, "volume_Å3_per_atom": 11.52, "magnetic_order": "antiferromagnetic", "kind_of_order_is_decided_in_this_method": true, "net_moment_μB_per_formula_unit": 0.0, "dimensions_of_bonding": 3, "is_polar": false, "nearest_neighbours_Å": {"Mn–O": 1.86, "Ca–O": 2.3}, "neighbours": {"Ca": "7 O (1 at 2.30, 2 at 2.34 and 4 at 2.59 Å) [2 more O at 2.80 Å]", "Mn": "6 O (4 at 1.86 and 2 at 1.94 Å) [MnO₆ octahedron]", "O1": "1 Mn at 1.94 Å and 5 Ca (1 at 2.30 and 4 at 2.59 Å)", "O2": "2 Mn at 1.86 Å (160° apart) and 2 Ca at 2.34 Å"}, "shortest_distances_of_other_pairs_Å": {"Ca–Mn": 3.15, "Ca–Ca": 3.56, "Mn–Mn": 3.66}, "lowest_mixture_of_other_formulas": [{"formula": "Ca3Mn2O7", "space_group": "Cmc2_1", "share_of_atoms": 0.857, "formation_energy_eV_per_atom": -2.683, "structure_is_from": "the Materials Project"}, {"formula": "CaO", "space_group": "Fm-3m", "share_of_atoms": 0.143, "formation_energy_eV_per_atom": -3.293, "structure_is_from": "the Materials Project"}], "energy_above_that_mixture_meV_per_atom": -14}, "measured": ["Measured on Ca2MnO4 (K2NiF4 type, I4/mmm): density 4.067 g/cm³ (powder, 298 K, from measured lattice constants, X-ray density)."], "structure": {"origin_choice": 2, "cell": {"a": 5.169, "c": 24.134}, "sites": [["Ca", "16d", 0, 0.25, 0.0507], ["Mn", "8a", 0, 0.25, 0.375], ["O", "16d", 0, 0.25, 0.2945], ["O", "16f", 0.2053, 0.4553, 0.125]], "relaxed_in": "r²SCAN+U (U = 1.7 eV on Mn)", "before_relaxation": {"source": "a calculated one from the Materials Project", "space_group": "I4_1/acd", "origin_choice": 2, "cell": {"a": 5.165, "c": 24.197}, "sites": [["Ca", "16d", 0, 0.25, 0.0508], ["Mn", "8a", 0, 0.25, 0.375], ["O", "16d", 0, 0.25, 0.2947], ["O", "16f", 0.2072, 0.4572, 0.125]]}}, "notes_on_the_results": {"notes": ["Through its 7 O, Ca shares edges with 9 Ca and 4 Mn, and corners with 4 Ca and 1 Mn. Through its 6 O, Mn shares edges with 8 Ca, and corners with 2 Ca and 4 Mn (Mn–O–Mn 160°).", "Another structure of this formula, one from the Materials Project in space group I4/mmm, lies 8 meV per atom above the crystal.", "The relaxed crystal is itself among the listed phases, one from the Materials Project, and the Materials Project or the COD lists a sample in its space group.", "Occupations of the d shells' natural orbitals, out of 1 for each spin, with U = 1.7 eV on Mn: Mn, majority 0.99 × 3, 0.49, 0.44 and minority 0.33, 0.32, 0.16, 0.15 × 2.", "The band gap is direct, at the zone-boundary point k = (0, 0, 1). The conduction bands are as low at Γ, to within 0.01 eV. Here k is in the reciprocal axes of the conventional cell."]}, "run_times": {"relaxation_and_ground_state": ["The learned potential PET-OMat, first guess at the structure, which DFT may not use (28 atoms): 10 s on 4 vCPUs (AMD EPYC).", "r²SCAN+U single point, 6 runs (28 atoms, spin-polarised): from 17 s (36 k-points) to 35 s (49 k-points, light settings) on 4 vCPUs, summing to 2.4 min.", "r²SCAN+U single point, 8 runs (spin-polarised): from 7 s (28 atoms, 49 k-points, light settings) to 1.8 min (56 atoms, 64 k-points) on 16 vCPUs, summing to 3.7 min.", "r²SCAN+U relaxation, 3 runs (spin-polarised): from 9 s (28 atoms, 36 k-points, 5 steps) to 31 s (56 atoms, 25 k-points, 6 steps) on 16 vCPUs (AMD EPYC), summing to 62 s.", "r²SCAN+U single point (28 atoms, 49 k-points, light settings): 12 s on 4 vCPUs (AMD EPYC).", "r²SCAN+U single point with band energies, 2 runs (28 atoms, 128 k-points, spin-polarised): 23 s (bands at 22 k-points) and 27 s (bands at 65 k-points) on 16 vCPUs (AMD EPYC).", "Together these used 1.7 vCPU-hours."]}}